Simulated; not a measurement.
{"formula": "LiInThCl6", "space_group": "P-31c", "property": "band gap", "method": {"name": "HSE06, without phonons or spin–orbit coupling, but for the values that name the coupling", "program": "dft"}, "notes": ["The change that spin–orbit coupling makes to the gap is from HSE06 made self-consistent with it."], "values": {"band_gap_eV": 4.3, "gap_type": "indirect", "valence_top_at": "Γ", "conduction_bottom_at": "M", "least_direct_gap_eV": 4.51, "least_direct_gap_at": "Γ", "band_gap_with_spin_orbit_eV": 4.26, "least_direct_gap_with_spin_orbit_eV": 4.43}, "structure": {"cell": {"a": 6.823, "c": 13.397}, "sites": [["Li", "2c", "1/3", "2/3", 0.25], ["In", "2b", 0, 0, 0], ["Th", "2d", "2/3", "1/3", 0.25], ["Cl", "12i", 0.0123, 0.3767, 0.1369]], "relaxed_in": "r²SCAN+rVV10", "starting_structure": "a calculated one from the Alexandria database"}, "ground_state": {"method": "r²SCAN+rVV10", "program": "dft", "energy_above_hull_meV_per_atom": 63, "band_gap_eV": 3.42, "band_gap_with_spin_orbit_eV": 3.32, "magnetic_order": "none"}, "notes_on_the_results": {"on_the_method": {"known_error": "In our tests on ten ionic halides to which it gave 4 to 6 eV, HSE06 was 1.1 to 2.6 eV narrower than the measured band gap."}}, "run_times": {"this_property": ["HSE06 single point with band energies (18 atoms, 12 k-points, bands at 3 k-points): 23 s on 16 vCPUs (Intel Xeon).", "HSE06 single point (18 atoms, 12 k-points): 8 s on 16 vCPUs (AMD EPYC).", "HSE06+SOC single point (18 atoms, 12 k-points): 48 s on 16 vCPUs (AMD EPYC).", "Together these used 21 vCPU-minutes."]}}